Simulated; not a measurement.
{"formula": "KTl3Br6", "space_group": "P2_1/c", "property": "relaxed structure and formation energy", "method": {"name": "r²SCAN+rVV10", "program": "our DFT code"}, "notes": ["The values with spin–orbit coupling rest on a further run, with no atom moved. All the others leave it out. In our tests on six compounds, our DFT code and VASP differed by 0.01 eV per atom on average in the coupling's effect on the formation energy.", "The hull is built from a list of measured and predicted phases of these elements, in the same method. Most of those were relaxed by a learned potential and then loosely by DFT, which in a few left the potential's cell as it was.", "Without spin–orbit coupling, which lowers free atoms of Tl, Pb, Bi and Po, the cohesive energy is too high.", "A label such as Tl1 counts that element's sites, in the structure's order.", "The formation energy is relative to bcc K, hcp Tl and solid Br₂.", "Our list of phases has no other structure of this formula, so none was compared.", "The gap of a halide in r²SCAN+rVV10 is typically 25 to 35% too narrow, by our tests."], "values": {"formation_energy_eV_per_atom": -1.012, "energy_above_hull_meV_per_atom": 18, "cohesive_energy_eV_per_atom": 2.7, "band_gap_eV": 1.71, "gap_is_direct": false, "least_direct_gap_eV": 1.75, "density_g_per_cm3": 5.58, "volume_Å3_per_atom": 33.69, "magnetic_order": "none", "formation_energy_with_spin_orbit_eV_per_atom": -0.968, "band_gap_with_spin_orbit_eV": 1.69, "least_direct_gap_with_spin_orbit_eV": 1.74, "dimensions_of_bonding": 3, "is_polar": false, "nearest_neighbours_Å": {"Tl–Br": 2.75, "K–Br": 3.18}, "neighbours": {"K": "6 Br (2 at 3.18, 2 at 3.20 and 2 at 3.24 Å) [KBr₆ octahedron, angles 80 to 100°]", "Tl1": "6 Br (2 at 2.75 and 4 at 2.77 Å) [TlBr₆ octahedron]", "Tl2": "7 Br at 3.23 to 3.56 Å [1 more Br at 4.05 Å]", "Br1": "4 Tl (1 at 2.77 and 3 at 3.28 to 3.56 Å) and 1 K at 3.20 Å", "Br2": "3 Tl (1 at 2.77, 1 at 3.34 and 1 at 3.43 Å) and 1 K at 3.24 Å", "Br3": "3 Tl (1 at 2.75, 1 at 3.23 and 1 at 3.28 Å) and 1 K at 3.18 Å"}, "lowest_mixture_of_other_formulas": [{"formula": "Tl2Br3", "space_group": "C2/c", "share_of_atoms": 0.667, "formation_energy_eV_per_atom": -0.826, "structure_is_from": "the Materials Project"}, {"formula": "KTlBr4", "space_group": "Pnna", "share_of_atoms": 0.2, "formation_energy_eV_per_atom": -1.072, "structure_is_from": "the Materials Project"}, {"formula": "KBr", "space_group": "Fm-3m", "share_of_atoms": 0.133, "formation_energy_eV_per_atom": -1.979, "structure_is_from": "the Materials Project"}], "energy_above_that_mixture_meV_per_atom": 18}, "structure": {"cell": {"a": 7.291, "b": 8.509, "c": 12.651, "beta": 120.87}, "sites": [["K", "2a", 0, 0, 0], ["Tl", "2d", 0.5, 0, 0.5], ["Tl", "4e", 0.1952, 0.0964, 0.7462], ["Br", "4e", 0.1354, 0.1595, 0.4554], ["Br", "4e", 0.285, 0.7154, 0.4272], ["Br", "4e", 0.4095, 0.0589, 0.264]], "relaxed_in": "r²SCAN+rVV10", "before_relaxation": {"source": "a calculated one from the Alexandria database", "space_group": "P2_1/c", "cell": {"a": 7.719, "b": 8.638, "c": 13.222, "beta": 121.95}, "sites": [["K", "2a", 0, 0, 0], ["Tl", "2d", 0.5, 0, 0.5], ["Tl", "4e", 0.2007, 0.0722, 0.7307], ["Br", "4e", 0.1584, 0.1676, 0.4636], ["Br", "4e", 0.2579, 0.7308, 0.4159], ["Br", "4e", 0.4016, 0.0714, 0.2692]]}}, "notes_on_the_results": {"notes": ["DFT reaches this structure both by itself and after a learned potential has taken the relaxation's first steps. No distortion of lower symmetry was looked for, except any that an order of spins or orbitals brings, so the crystal may be unstable against one.", "Through its 6 Br, Tl1 shares edges with 6 Tl, and corners with 2 Tl (Tl–Br–Tl 143°). Through its 7 Br, Tl2 shares edges with 6 Tl, and corners with 5 Tl. That count leaves out K.", "No moments survive from a start with parallel spins.", "The band gap is indirect, from a point near k = (0.28, 0, −0.04) to Γ. At their nearest, the two edges' k-points lie 0.27 Å⁻¹ apart. The least direct gap lies at a point near k = (0.21, 0, 0.03). Here k is in the reciprocal axes of the conventional cell."], "on_the_method": {"known_error": "On compounds with a large volume per atom in our tests, it missed measured formation enthalpies by 0.06 eV per atom and volumes by 1.7% on average. Its competing phases and elements may have used any of our builds. Put on one zero, their energies agreed within 0.13 meV per atom in nine of ten, but about one magnetic run in fifty ended in another state."}}, "run_times": {"relaxation_and_ground_state": ["The learned potential PET-MAD, first guess at the structure, which DFT may not use (20 atoms): 16 s on 4 vCPUs (Intel Xeon).", "Our DFT code, r²SCAN+rVV10 single point, 2 runs (20 atoms, 12 k-points, spin-polarised): 5 to 14 s each on 16 vCPUs.", "Our DFT code, r²SCAN+rVV10 single point (20 atoms, 12 k-points): 33 s on 4 vCPUs (Intel Xeon).", "Our DFT code, r²SCAN+rVV10 relaxation, 4 runs (20 atoms): from 8 s (12 k-points, 6 steps) to 15 s (60 k-points, 2 steps) on 16 vCPUs, summing to 44 s.", "Our DFT code, r²SCAN+rVV10 single point with band energies, 3 runs (20 atoms, 16 k-points): from 9 s (bands at 45 k-points) to 20 s (bands at 63 k-points) on 16 vCPUs, summing to 39 s.", "Our DFT code, r²SCAN+rVV10+SOC single point with band energies (20 atoms, 12 k-points, bands at 14 k-points): 13 s on 16 vCPUs (AMD EPYC).", "Together these used 34 vCPU-minutes."]}}